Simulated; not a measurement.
{"formula": "MgTiPt14", "space_group": "P4/mmm", "property": "Bader charges", "method": {"name": "r²SCAN, with Bader's analysis of the density", "program": "our DFT code", "known_error": "In our tests on over 100 crystals, our DFT code's and VASP's mean charges of an element differed by 0.01 e in the median, and by about 0.3 e at most, in perchlorates, where our DFT code's match a calculation with all the electrons."}, "notes": ["Sites are numbered by element in the order of the structure's list, and are given only where an element's atoms differ by 0.05 e or more.", "A Bader charge is not an oxidation state: in a salt it's usually smaller, and in an alloy it also counts how the atoms share the space.", "Our own script averages the atoms' charges, and gives any maximum of the density on a bond between two like atoms of a non-metal or metalloid to those atoms.", "Electrons between the atoms, as in an electride, count as an atom's unless the density has a maximum there.", "The values leave out spin–orbit coupling."], "structure": {"cell": {"a": 5.53, "c": 7.947}, "sites": [["Mg", "1a", 0, 0, 0], ["Ti", "1c", 0.5, 0.5, 0], ["Pt", "1b", 0, 0, 0.5], ["Pt", "1d", 0.5, 0.5, 0.5], ["Pt", "2e", 0, 0.5, 0.5], ["Pt", "2f", 0, 0.5, 0], ["Pt", "8r", 0.2519, 0.2519, 0.2439]], "relaxed_in": "r²SCAN", "starting_structure": "a calculated one from the Alexandria database"}, "values": {"mean_charges_e": {"Mg": 1.66, "Ti": 1.71, "Pt": -0.24}, "charges_of_unlike_sites_e": {"Pt1": -0.08, "Pt2": -0.02, "Pt3": -0.06, "Pt4": -0.45, "Pt5": -0.28}, "mean_basin_volumes_Å3": {"Mg": 4.8, "Ti": 8.6, "Pt": 16.4}}, "ground_state": {"method": "r²SCAN", "program": "our DFT code", "energy_above_hull_meV_per_atom": 40, "magnetic_order": "none"}, "run_times": {"this_property": ["Our DFT code, r²SCAN single point with Bader charges (16 atoms, 864 k-points): 40 s on 16 vCPUs (Intel Xeon)."]}}